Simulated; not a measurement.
{"formula": "Cu7Se2S2", "space_group": "Cmmm", "property": "relaxed structure and formation energy", "method": {"name": "r²SCAN", "program": "dft", "known_error": "On compounds other than oxides and halides in our tests, it missed measured formation enthalpies by 0.06 eV per atom and volumes by 1.6% on average. Its competing phases and elements may have used any of our builds. Put on one zero, their energies agreed within 0.13 meV per atom in nine of ten, but about one magnetic run in fifty ended in another state."}, "notes": ["A learned potential took the relaxation's first steps, and DFT finished it. No distortion of lower symmetry was looked for, except any that an order of spins or orbitals brings, so the crystal may be unstable against one.", "The hull is built from a list of measured and predicted phases of these elements, in the same method. Most of those were relaxed by a learned potential and then loosely by DFT, which in a few left the potential's cell as it was.", "In our tests the cohesive energies of 22 transition metals missed by 0.4 eV per atom on average, and a compound carries its elements' errors in proportion.", "The states at the Fermi level are averaged over about 0.1 eV.", "A label such as Cu1 counts that element's sites, in the structure's order.", "The formation energy is relative to fcc Cu, trigonal Se and orthorhombic S₈.", "Our list of phases has no other structure of this formula, so none was compared."], "values": {"formation_energy_eV_per_atom": -0.136, "energy_above_hull_meV_per_atom": 72, "cohesive_energy_eV_per_atom": 3.61, "band_gap_eV": 0.0, "states_at_fermi_level_per_eV_per_atom": 0.52, "unenhanced_sommerfeld_coefficient_mJ_per_K2_per_mol_of_atoms": 1.23, "density_g_per_cm3": 6.33, "volume_Å3_per_atom": 15.91, "magnetic_order": "none", "dimensions_of_bonding": 3, "is_polar": false, "nearest_neighbours_Å": {"Cu–S": 2.16, "Cu–Se": 2.46}, "neighbours": {"Cu1": "2 S at 2.16 Å (180° apart), 8 Cu at 3.04 Å and 4 Se at 3.41 Å", "Cu2": "2 S at 2.40 Å, 2 Se at 2.46 Å and 5 Cu (1 at 2.49 and 4 at 2.76 Å) [CuS₂Se₂ tetrahedron, angles 91 to 119°]", "Cu3": "2 S at 2.36 Å, 2 Se at 2.51 Å and 5 Cu (1 at 2.68, 2 at 2.76 and 2 at 3.04 Å) [CuS₂Se₂ tetrahedron, angles 102 to 112°]", "Se": "8 Cu (2 at 2.46, 4 at 2.51 and 2 at 3.41 Å)", "S": "7 Cu (1 at 2.16, 4 at 2.36 and 2 at 2.40 Å)"}, "lowest_mixture_of_other_formulas": [{"formula": "Cu3S2", "space_group": "P-42_1m", "share_of_atoms": 0.455, "formation_energy_eV_per_atom": -0.267, "structure_is_by_analogy": true}, {"formula": "Cu3Se2", "space_group": "P-42_1m", "share_of_atoms": 0.455, "formation_energy_eV_per_atom": -0.191, "structure_is_from": "the Materials Project"}, {"formula": "Cu", "share_of_atoms": 0.091}], "energy_above_that_mixture_meV_per_atom": 72}, "structure": {"cell": {"a": 7.74, "b": 7.725, "c": 5.855}, "sites": [["Cu", "2a", 0, 0, 0], ["Cu", "4l", 0, 0.5, 0.2872], ["Cu", "8m", 0.25, 0.25, 0.229], ["Se", "4j", 0, 0.2261, 0.5], ["S", "4g", 0.2793, 0, 0]], "relaxed_in": "r²SCAN", "before_relaxation": {"source": "a calculated one from the Alexandria database", "space_group": "Cmmm", "cell": {"a": 7.72, "b": 7.737, "c": 5.985}, "sites": [["Cu", "2a", 0, 0, 0], ["Cu", "4l", 0, 0.5, 0.2896], ["Cu", "8m", 0.25, 0.25, 0.2279], ["Se", "4j", 0, 0.2234, 0.5], ["S", "4g", 0.2818, 0, 0]]}}, "notes_on_the_results": {"notes": ["Through its 4 Se and 2 S, Cu1 shares edges with 10 Cu, and corners with 20 Cu (Cu–Se/S–Cu 90 to 151°). Through their 2 Se and 2 S, Cu2 and Cu3 each share edges with 6 Cu, and corners with 14 Cu (Cu–Se/S–Cu 90 to 172°).", "No lower state came from starting with parallel spins."]}, "run_times": {"relaxation_and_ground_state": ["The learned potential PET-MAD, first guess at the structure, which DFT may not use (11 atoms): 13 s on 4 vCPUs (AMD EPYC).", "r²SCAN single point, 5 runs (11 atoms): from 15 s (192 k-points, light settings) to 44 s (192 k-points, spin-polarised, light settings) on 4 vCPUs (Intel Xeon), summing to 2.4 min.", "r²SCAN relaxation (11 atoms, 240 k-points, 6 steps): 24 s on 16 vCPUs (Intel Xeon).", "r²SCAN single point with band energies (11 atoms, 250 k-points, bands at 197 k-points): 20 s on 16 vCPUs (Intel Xeon).", "Together these used 22 vCPU-minutes."]}}